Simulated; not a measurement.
{"formula": "La2Al2I", "space_group": "P6_3/mmc", "property": "plasma frequency and Fermi velocity", "method": {"name": "r²SCAN+rVV10", "program": "The DFT code and BoltzTraP2 26.3.1", "known_error": "In our tests on 28 metals, its plasma frequencies missed the measured ones by 13% in the median and were mostly too high, most of all in the magnets Fe and FeSn, at 1.7 and 2.6 times the measured."}, "notes": ["BoltzTraP2 interpolated the bands from 192 irreducible k-points. The sums over the Fermi surface are at 300 K, without spin–orbit coupling. The plasma frequency is Drude's, unscreened. All electrons are taken to have one mean free path λ, which isn't calculated. Correlations that make electrons heavier are left out."], "values": {"plasma_frequency_eV": 2.92, "rms_fermi_velocity_1e5_m_per_s": 5.15, "resistivity_times_mean_free_path_1e-16_ohm_m2": 30.2, "lowest_plasma_frequency_eV": 1.31, "highest_plasma_frequency_eV": 3.45, "resistivity_times_mean_free_path_along_best_axis_1e-16_ohm_m2": 21.8, "resistivity_times_mean_free_path_along_worst_axis_1e-16_ohm_m2": 137}, "structure": {"cell": {"a": 4.382, "c": 17.659}, "sites": [["La", "4e", 0, 0, 0.1192], ["Al", "4f", "1/3", "2/3", 0.5064], ["I", "2c", "1/3", "2/3", 0.25]], "relaxed_in": "r²SCAN+rVV10", "starting_structure": "a measured one from the Crystallography Open Database"}, "ground_state": {"method": "r²SCAN+rVV10", "program": "dft", "energy_above_hull_meV_per_atom": 0, "magnetic_order": "none"}, "notes_on_the_results": {"notes": ["The plasma frequency is 3.45 eV in the ab plane and 1.31 along c, with a root mean square of 2.92. On their own k-mesh, these sums have 0.36 states per eV and atom at the Fermi level.", "The resistivity times λ is 21.8 × 10⁻¹⁶ Ω m² in the ab plane and 137 along c, with a harmonic mean of 30.2."]}, "run_times": {"this_property": ["r²SCAN+rVV10 single point with band energies, 5 runs (10 atoms, 243 k-points): from 6 s (bands at 32 k-points) to 25 s (bands at 320 k-points) on 16 vCPUs, summing to 83 s.", "BoltzTraP2, band interpolation and Boltzmann transport, 3 runs (10 atoms): from 3 s (5 bands, 32 irreducible k-points) to 4 s (6 bands, 192 irreducible k-points) on 4 vCPUs (AMD EPYC), summing to 10 s.", "Together these used 23 vCPU-minutes."]}}